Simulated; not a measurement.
{"material": "amorphous Zr₀.₇La₀.₃O₁.₁₃N₀.₄₈ on 4H-SiC", "family": "amorphous insulators on GaN and silicon carbide", "design": {"channel": "4H-SiC", "host": "Zr", "guest": "La", "share": 0.3, "nitrogen": 0.3}, "what": "one periodic stack of amorphous Zr₀.₇La₀.₃O₁.₁₃N₀.₄₈ and 4H-SiC(0001), with two interfaces", "formula": "La11Zr26C120H24N21O49Si120", "method": "Quenched from the melt with the learned potential PET-MAD, and partly relaxed in r²SCAN with the channel's inner planes held. The barriers use this stack's line-up, HSE06 edges for the channel, and dielectric-dependent PBE0 edges for the vibrating glass. The channel is two mirrored halves, whose backs are capped with hydrogen and face each other across a gap.", "check_against_measurements": {"summary": "Barriers for holes were compared with 18 photoemission values from three groups, mostly of simple oxides on GaN. A change of insulator within one group's values was 0.63 eV off, against 1.03 eV for predicting no change, but among the metal oxides alone it was hardly better than predicting no change. Barriers for electrons failed the same check (1.6 eV off, no better than no change), and oxynitrides, the interface's own dipole and the other properties are unchecked.", "properties": {"barrier for holes": {"bar": "missed, with an error in a change of 0.63 eV, where 0.5 was allowed and predicting no change gives 1.03", "least_change_taken_as_resolved": "0.65 eV"}}, "failed": {"barrier for electrons": "an error in a change of 1.63 eV, against a bar of 0.50 and 1.60 for predicting no change"}}, "known_limit": "Against 12 measured cases on GaN and SiC, ten of this method's conduction edges were within about 0.8 eV, as often high as low. MgO's was about 3 eV too low, and that of an oxide of Al and Ti 1.5 eV too high. So a change in the barrier for electrons between insulators was no better than predicting none.", "caveats": ["By our own rule, a cell is partly crystallised if its cations' strongest Bragg peak is over half a perfect crystal's. Glassy ones have 0.15 to 0.4 of it, and some lie between.", "The hybrid's gaps of these glasses can miss those of real films by about 2 eV either way. Silica's is 9.9 eV against a measured 8.9 (Afanas'ev and Stesmans, 2000), and MgO's barriers on GaN are 2.3 eV for holes and 0.1 for electrons, against a measured 1.2 and 2.8 (Supardan and colleagues, 2019)."], "quench_ps": 13.8, "partly_crystallised": false, "strongest_bragg_peak_of_the_cations": 0.238, "barriers_ev": {"electrons": -0.38, "holes": 1.122}, "r2scan_gap_at_one_k_point_ev": 2.146, "largest_force_left_ev_angstrom": 0.133, "structure_from_learned_potential": {"lattice_angstrom": [[9.228, 5.328, 0.0], [-9.228, 5.328, 0.0], [0.0, 0.0, 45.052]], "sites_fractional": [["Si", 0.0022, 0.5034, 0.6077], ["Si", 0.1647, 0.8329, 0.609], ["Si", 0.9973, 0.9959, 0.6078], ["Si", 0.1657, 0.3333, 0.6073], ["Si", 0.3336, 0.6716, 0.608], ["Si", 0.3372, 0.1722, 0.609], ["Si", 0.4958, 0.5031, 0.6097], ["Si", 0.6637, 0.8349, 0.6087], ["Si", 0.4984, 0.0015, 0.6092], ["Si", 0.6679, 0.3346, 0.6071], ["Si", 0.8316, 0.6647, 0.61], ["Si", 0.8296, 0.1631, 0.6086], ["C", 0.1666, 0.6684, 0.594], ["C", 0.3328, 0.002, 0.5953], ["C", 0.1661, 0.1655, 0.5949], ["C", 0.3314, 0.5018, 0.5944], ["C", 0.5005, 0.8369, 0.5944], ["C", 0.5016, 0.3383, 0.5948], ["C", 0.6652, 0.6679, 0.5957], ["C", 0.8317, 0.9988, 0.5943], ["C", 0.6651, 0.166, 0.5944], ["C", 0.8344, 0.5013, 0.5943], ["C", 0.9975, 0.8307, 0.5946], ["C", 0.9974, 0.3327, 0.5948], ["Si", 0.1665, 0.6669, 0.5523], ["Si", 0.3333, 0.0003, 0.5529], ["Si", 0.1667, 0.1661, 0.5526], ["Si", 0.3332, 0.5004, 0.5525], ["Si", 0.5002, 0.8341, 0.5525], ["Si", 0.5002, 0.3344, 0.5526], ["Si", 0.6664, 0.6669, 0.5531], ["Si", 0.8328, 0.9995, 0.5524], ["Si", 0.6661, 0.1662, 0.5524], ["Si", 0.8337, 0.5007, 0.5524], ["Si", 0.9993, 0.8325, 0.5527], ["Si", 0.9994, 0.3333, 0.5525], ["C", 0.1667, 0.5, 0.5385], ["C", 0.3333, 0.8333, 0.5385], ["C", 0.1667, 1.0, 0.5385], ["C", 0.3333, 0.3333, 0.5385], ["C", 0.5, 0.6667, 0.5385], ["C", 0.5, 0.1667, 0.5385], ["C", 0.6667, 0.5, 0.5385], ["C", 0.8333, 0.8333, 0.5385], ["C", 0.6667, 1.0, 0.5385], ["C", 0.8333, 0.3333, 0.5385], ["C", 0.0, 0.6667, 0.5385], ["C", 0.0, 0.1667, 0.5385], ["Si", 0.1667, 0.5, 0.4965], ["Si", 0.3333, 0.8333, 0.4965], ["Si", 0.1667, 1.0, 0.4965], ["Si", 0.3333, 0.3333, 0.4965], ["Si", 0.5, 0.6667, 0.4965], ["Si", 0.5, 0.1667, 0.4965], ["Si", 0.6667, 0.5, 0.4965], ["Si", 0.8333, 0.8333, 0.4965], ["Si", 0.6667, 1.0, 0.4965], ["Si", 0.8333, 0.3333, 0.4965], ["Si", 0.0, 0.6667, 0.4965], ["Si", 0.0, 0.1667, 0.4965], ["C", 0.1667, 0.6667, 0.4825], ["C", 0.3333, 0.0, 0.4825], ["C", 0.1667, 0.1667, 0.4825], ["C", 0.3333, 0.5, 0.4825], ["C", 0.5, 0.8333, 0.4825], ["C", 0.5, 0.3333, 0.4825], ["C", 0.6667, 0.6667, 0.4825], ["C", 0.8333, 0.0, 0.4825], ["C", 0.6667, 0.1667, 0.4825], ["C", 0.8333, 0.5, 0.4825], ["C", 0.0, 0.8333, 0.4825], ["C", 0.0, 0.3333, 0.4825], ["Si", 0.1667, 0.6667, 0.4406], ["Si", 0.3333, 0.0, 0.4406], ["Si", 0.1667, 0.1667, 0.4406], ["Si", 0.3333, 0.5, 0.4406], ["Si", 0.5, 0.8333, 0.4406], ["Si", 0.5, 0.3333, 0.4406], ["Si", 0.6667, 0.6667, 0.4406], ["Si", 0.8333, 0.0, 0.4406], ["Si", 0.6667, 0.1667, 0.4406], ["Si", 0.8333, 0.5, 0.4406], ["Si", 0.0, 0.8333, 0.4406], ["Si", 0.0, 0.3333, 0.4406], ["C", 1.0, 0.5, 0.4268], ["C", 0.1667, 0.8333, 0.4268], ["C", 0.0, 0.0, 0.4268], ["C", 0.1667, 0.3333, 0.4268], ["C", 0.3333, 0.6667, 0.4268], ["C", 0.3333, 0.1667, 0.4268], ["C", 0.5, 0.5, 0.4268], ["C", 0.6667, 0.8333, 0.4268], ["C", 0.5, 1.0, 0.4268], ["C", 0.6667, 0.3333, 0.4268], ["C", 0.8333, 0.6667, 0.4268], ["C", 0.8333, 0.1667, 0.4268], ["Si", 1.0, 0.5, 0.3847], ["Si", 0.1667, 0.8333, 0.3847], ["Si", 0.0, 0.0, 0.3847], ["Si", 0.1667, 0.3333, 0.3847], ["Si", 0.3333, 0.6667, 0.3847], ["Si", 0.3333, 0.1667, 0.3847], ["Si", 0.5, 0.5, 0.3847], ["Si", 0.6667, 0.8333, 0.3847], ["Si", 0.5, 1.0, 0.3847], ["Si", 0.6667, 0.3333, 0.3847], ["Si", 0.8333, 0.6667, 0.3847], ["Si", 0.8333, 0.1667, 0.3847], ["C", 0.1667, 0.6667, 0.3707], ["C", 0.3333, 0.0, 0.3707], ["C", 0.1667, 0.1667, 0.3707], ["C", 0.3333, 0.5, 0.3707], ["C", 0.5, 0.8333, 0.3707], ["C", 0.5, 0.3333, 0.3707], ["C", 0.6667, 0.6667, 0.3707], ["C", 0.8333, 0.0, 0.3707], ["C", 0.6667, 0.1667, 0.3707], ["C", 0.8333, 0.5, 0.3707], ["C", 0.0, 0.8333, 0.3707], ["C", 0.0, 0.3333, 0.3707], ["H", 0.1667, 0.6667, 0.347], ["H", 0.3333, 0.0, 0.347], ["H", 0.1667, 0.1667, 0.347], ["H", 0.3333, 0.5, 0.347], ["H", 0.5, 0.8333, 0.347], ["H", 0.5, 0.3333, 0.347], ["H", 0.6667, 0.6667, 0.347], ["H", 0.8333, 0.0, 0.347], ["H", 0.6667, 0.1667, 0.347], ["H", 0.8333, 0.5, 0.347], ["H", 0.0, 0.8333, 0.347], ["H", 0.0, 0.3333, 0.347], ["Si", 0.0031, 0.5013, 0.9999], ["Si", 0.1717, 0.8303, 0.0031], ["Si", 0.0018, 0.0017, 0.0037], ["Si", 0.171, 0.3337, 0.9987], ["Si", 0.3359, 0.6669, 0.0009], ["Si", 0.3166, 0.1493, 0.9988], ["Si", 0.5003, 0.4981, 0.9988], ["Si", 0.6621, 0.8309, 0.0015], ["Si", 0.5038, 0.0019, 0.9995], ["Si", 0.6694, 0.3324, 0.9979], ["Si", 0.8331, 0.6679, 0.9997], ["Si", 0.8371, 0.1694, 0.9978], ["C", 0.1673, 0.6629, 0.0153], ["C", 0.3362, 0.9977, 0.0147], ["C", 0.1654, 0.1677, 0.0156], ["C", 0.3363, 0.5, 0.0137], ["C", 0.4992, 0.8349, 0.0149], ["C", 0.4954, 0.3259, 0.011], ["C", 0.6658, 0.6645, 0.0144], ["C", 0.8319, 0.9999, 0.0134], ["C", 0.6703, 0.1683, 0.0134], ["C", 0.8343, 0.5002, 0.0132], ["C", 0.0028, 0.8332, 0.0144], ["C", 0.0027, 0.3344, 0.0132], ["Si", 0.1666, 0.6654, 0.0566], ["Si", 0.3347, 0.0003, 0.0562], ["Si", 0.1668, 0.1676, 0.0566], ["Si", 0.334, 0.4998, 0.0555], ["Si", 0.4996, 0.8337, 0.0562], ["Si", 0.4989, 0.3316, 0.0545], ["Si", 0.6659, 0.6655, 0.0559], ["Si", 0.8333, 0.0008, 0.0559], ["Si", 0.6676, 0.1674, 0.0553], ["Si", 0.8331, 0.4995, 0.0554], ["Si", 0.0002, 0.8335, 0.0565], ["Si", 0.0003, 0.3336, 0.0552], ["C", 0.1667, 0.5, 0.0697], ["C", 0.3333, 0.8333, 0.0697], ["C", 0.1667, 1.0, 0.0697], ["C", 0.3333, 0.3333, 0.0697], ["C", 0.5, 0.6667, 0.0697], ["C", 0.5, 0.1667, 0.0697], ["C", 0.6667, 0.5, 0.0697], ["C", 0.8333, 0.8333, 0.0697], ["C", 0.6667, 1.0, 0.0697], ["C", 0.8333, 0.3333, 0.0697], ["C", 0.0, 0.6667, 0.0697], ["C", 0.0, 0.1667, 0.0697], ["Si", 0.1667, 0.5, 0.1118], ["Si", 0.3333, 0.8333, 0.1118], ["Si", 0.1667, 1.0, 0.1118], ["Si", 0.3333, 0.3333, 0.1118], ["Si", 0.5, 0.6667, 0.1118], ["Si", 0.5, 0.1667, 0.1118], ["Si", 0.6667, 0.5, 0.1118], ["Si", 0.8333, 0.8333, 0.1118], ["Si", 0.6667, 1.0, 0.1118], ["Si", 0.8333, 0.3333, 0.1118], ["Si", 0.0, 0.6667, 0.1118], ["Si", 0.0, 0.1667, 0.1118], ["C", 0.1667, 0.6667, 0.1258], ["C", 0.3333, 0.0, 0.1258], ["C", 0.1667, 0.1667, 0.1258], ["C", 0.3333, 0.5, 0.1258], ["C", 0.5, 0.8333, 0.1258], ["C", 0.5, 0.3333, 0.1258], ["C", 0.6667, 0.6667, 0.1258], ["C", 0.8333, 0.0, 0.1258], ["C", 0.6667, 0.1667, 0.1258], ["C", 0.8333, 0.5, 0.1258], ["C", 0.0, 0.8333, 0.1258], ["C", 0.0, 0.3333, 0.1258], ["Si", 0.1667, 0.6667, 0.1677], ["Si", 0.3333, 0.0, 0.1677], ["Si", 0.1667, 0.1667, 0.1677], ["Si", 0.3333, 0.5, 0.1677], ["Si", 0.5, 0.8333, 0.1677], ["Si", 0.5, 0.3333, 0.1677], ["Si", 0.6667, 0.6667, 0.1677], ["Si", 0.8333, 0.0, 0.1677], ["Si", 0.6667, 0.1667, 0.1677], ["Si", 0.8333, 0.5, 0.1677], ["Si", 0.0, 0.8333, 0.1677], ["Si", 0.0, 0.3333, 0.1677], ["C", 1.0, 0.5, 0.1815], ["C", 0.1667, 0.8333, 0.1815], ["C", 0.0, 0.0, 0.1815], ["C", 0.1667, 0.3333, 0.1815], ["C", 0.3333, 0.6667, 0.1815], ["C", 0.3333, 0.1667, 0.1815], ["C", 0.5, 0.5, 0.1815], ["C", 0.6667, 0.8333, 0.1815], ["C", 0.5, 1.0, 0.1815], ["C", 0.6667, 0.3333, 0.1815], ["C", 0.8333, 0.6667, 0.1815], ["C", 0.8333, 0.1667, 0.1815], ["Si", 1.0, 0.5, 0.2236], ["Si", 0.1667, 0.8333, 0.2236], ["Si", 0.0, 0.0, 0.2236], ["Si", 0.1667, 0.3333, 0.2236], ["Si", 0.3333, 0.6667, 0.2236], ["Si", 0.3333, 0.1667, 0.2236], ["Si", 0.5, 0.5, 0.2236], ["Si", 0.6667, 0.8333, 0.2236], ["Si", 0.5, 1.0, 0.2236], ["Si", 0.6667, 0.3333, 0.2236], ["Si", 0.8333, 0.6667, 0.2236], ["Si", 0.8333, 0.1667, 0.2236], ["C", 0.1667, 0.6667, 0.2376], ["C", 0.3333, 0.0, 0.2376], ["C", 0.1667, 0.1667, 0.2376], ["C", 0.3333, 0.5, 0.2376], ["C", 0.5, 0.8333, 0.2376], ["C", 0.5, 0.3333, 0.2376], ["C", 0.6667, 0.6667, 0.2376], ["C", 0.8333, 0.0, 0.2376], ["C", 0.6667, 0.1667, 0.2376], ["C", 0.8333, 0.5, 0.2376], ["C", 0.0, 0.8333, 0.2376], ["C", 0.0, 0.3333, 0.2376], ["H", 0.1667, 0.6667, 0.2613], ["H", 0.3333, 0.0, 0.2613], ["H", 0.1667, 0.1667, 0.2613], ["H", 0.3333, 0.5, 0.2613], ["H", 0.5, 0.8333, 0.2613], ["H", 0.5, 0.3333, 0.2613], ["H", 0.6667, 0.6667, 0.2613], ["H", 0.8333, 0.0, 0.2613], ["H", 0.6667, 0.1667, 0.2613], ["H", 0.8333, 0.5, 0.2613], ["H", 0.0, 0.8333, 0.2613], ["H", 0.0, 0.3333, 0.2613], ["O", 0.782, 0.8738, 0.7541], ["Zr", 0.3083, 0.5708, 0.8088], ["Zr", 0.3623, 0.6848, 0.8747], ["O", 0.6888, 0.3386, 0.9613], ["Zr", 0.0272, 0.4204, 0.868], ["O", 0.6619, 0.8428, 0.6464], ["O", 0.3542, 0.4747, 0.7254], ["O", 0.0136, 0.3364, 0.6933], ["N", 0.1461, 0.5375, 0.7795], ["Zr", 0.2108, 0.7014, 0.9345], ["N", 0.4925, 0.8378, 0.842], ["O", 0.3173, 0.8264, 0.8993], ["N", 0.8276, 0.6582, 0.6485], ["O", 0.6937, 0.5436, 0.9073], ["Zr", 0.051, 0.2295, 0.7957], ["Zr", 0.0254, 0.3368, 0.9368], ["O", 0.8535, 0.8866, 0.9287], ["Zr", 0.6405, 0.0001, 0.6779], ["O", 0.0557, 0.2507, 0.8986], ["O", 0.8391, 0.4907, 0.6972], ["N", 0.8218, 0.1529, 0.6471], ["La", 0.2891, 0.0068, 0.6767], ["O", 0.4669, 0.7029, 0.7776], ["Zr", 0.521, 0.1179, 0.7329], ["O", 0.9823, 0.8247, 0.7009], ["O", 0.6799, 0.336, 0.6438], ["O", 0.6426, 0.8222, 0.966], ["O", 0.3897, 0.5217, 0.8517], ["O", 0.2629, 0.8535, 0.7939], ["La", 0.0161, 0.6333, 0.8089], ["O", 0.9032, 0.2175, 0.7638], ["Zr", 0.2022, 0.0113, 0.7817], ["O", 0.9847, 0.9882, 0.6446], ["O", 0.2822, 0.3712, 0.7996], ["O", 0.1048, 0.077, 0.817], ["Zr", 0.0453, 0.8925, 0.9439], ["La", 0.6508, 0.3185, 0.8016], ["O", 0.1682, 0.8153, 0.967], ["O", 0.7213, 0.6778, 0.8098], ["N", 0.8535, 0.3628, 0.9055], ["O", 0.8249, 0.4858, 0.7725], ["Zr", 0.2893, 0.2685, 0.733], ["La", 0.5932, 0.434, 0.6797], ["N", 0.1229, 0.0161, 0.9035], ["Zr", 0.0118, 0.1592, 0.6714], ["O", 0.4847, 0.5071, 0.6462], ["La", 0.3297, 0.2642, 0.9304], ["Zr", 0.6525, 0.6894, 0.9372], ["O", 0.5094, 0.5054, 0.962], ["O", 0.0022, 0.8381, 0.7804], ["O", 0.5314, 0.6884, 0.9017], ["Zr", 0.6983, 0.9991, 0.8504], ["Zr", 0.6769, 0.301, 0.8738], ["O", 0.4681, 0.9213, 0.7093], ["Zr", 0.4256, 0.9824, 0.824], ["La", 0.2685, 0.5241, 0.6784], ["N", 0.8379, 0.6798, 0.9622], ["Zr", 0.9261, 0.0268, 0.8962], ["N", 0.1184, 0.1358, 0.7602], ["La", 0.9558, 0.434, 0.7384], ["La", 0.3098, 0.7574, 0.7486], ["O", 0.145, 0.6457, 0.708], ["Zr", 0.8453, 0.53, 0.9315], ["Zr", 0.0095, 0.6726, 0.6751], ["O", 0.8658, 0.4365, 0.8444], ["O", 0.0037, 0.5072, 0.6452], ["O", 0.1607, 0.3277, 0.6439], ["N", 0.2496, 0.0955, 0.9634], ["N", 0.1798, 0.3309, 0.9613], ["O", 0.0536, 0.2935, 0.8389], ["O", 0.3389, 0.6834, 0.6437], ["N", 0.8241, 0.0338, 0.8096], ["N", 0.826, 0.8995, 0.861], ["Zr", 0.8961, 0.8795, 0.8179], ["O", 0.2915, 0.0137, 0.7396], ["O", 0.516, 0.0155, 0.9633], ["Zr", 0.734, 0.0224, 0.7707], ["O", 0.5014, 0.0034, 0.6463], ["O", 0.3136, 0.0158, 0.8545], ["N", 0.5694, 0.0716, 0.7733], ["O", 0.3534, 0.1871, 0.6452], ["Zr", 0.1453, 0.8638, 0.8793], ["Zr", 0.8375, 0.3284, 0.6701], ["N", 0.0327, 0.7185, 0.9157], ["N", 0.1834, 0.6086, 0.846], ["O", 0.5021, 0.3055, 0.7338], ["O", 0.3913, 0.1595, 0.8037], ["N", 0.8433, 0.1792, 0.9598], ["N", 0.6884, 0.1879, 0.702], ["O", 0.5393, 0.2052, 0.9076], ["O", 0.014, 0.5115, 0.9621], ["O", 0.6621, 0.658, 0.7039], ["O", 0.5676, 0.379, 0.8491], ["La", 0.6442, 0.625, 0.8612], ["O", 0.3314, 0.6752, 0.9651], ["Zr", 0.9785, 0.9756, 0.7281], ["Zr", 0.7932, 0.7991, 0.6732], ["Zr", 0.6668, 0.1457, 0.9332], ["N", 0.1588, 0.1449, 0.7004], ["N", 0.6303, 0.1487, 0.8403], ["O", 0.0053, 0.7928, 0.845], ["O", 0.7327, 0.0603, 0.8957], ["La", 0.6227, 0.6311, 0.7571], ["La", 0.3065, 0.2551, 0.8434], ["N", 0.8395, 0.9956, 0.6983], ["O", 0.1774, 0.5329, 0.9064], ["N", 0.1549, 0.823, 0.6469]]}, "structure_after_r2scan": {"lattice_angstrom": [[9.228, 5.328, 0.0], [-9.228, 5.328, 0.0], [0.0, 0.0, 45.052]], "sites_fractional": [["Si", 0.0018, 0.5028, 0.6074], ["Si", 0.1649, 0.8328, 0.6088], ["Si", 0.9975, 0.9968, 0.6075], ["Si", 0.1656, 0.3333, 0.6072], ["Si", 0.3336, 0.6706, 0.6078], ["Si", 0.337, 0.1716, 0.6088], ["Si", 0.4959, 0.5024, 0.6093], ["Si", 0.6639, 0.8345, 0.6082], ["Si", 0.4984, 0.0007, 0.6087], ["Si", 0.6672, 0.3345, 0.6069], ["Si", 0.832, 0.6653, 0.6096], ["Si", 0.8295, 0.1632, 0.6084], ["C", 0.1667, 0.668, 0.5939], ["C", 0.3328, 0.0015, 0.5951], ["C", 0.1664, 0.1658, 0.5948], ["C", 0.3312, 0.5011, 0.5942], ["C", 0.5003, 0.836, 0.5942], ["C", 0.5013, 0.3377, 0.5945], ["C", 0.6652, 0.6676, 0.5954], ["C", 0.8318, 0.9989, 0.5941], ["C", 0.6648, 0.166, 0.5943], ["C", 0.8342, 0.5012, 0.5942], ["C", 0.998, 0.8317, 0.5944], ["C", 0.9976, 0.3326, 0.5946], ["Si", 0.1665, 0.6668, 0.5523], ["Si", 0.3332, 0.0002, 0.5529], ["Si", 0.1667, 0.1661, 0.5526], ["Si", 0.3331, 0.5002, 0.5525], ["Si", 0.5002, 0.834, 0.5524], ["Si", 0.5001, 0.3342, 0.5526], ["Si", 0.6665, 0.6668, 0.553], ["Si", 0.8328, 0.9996, 0.5524], ["Si", 0.6662, 0.1661, 0.5524], ["Si", 0.8337, 0.5007, 0.5524], ["Si", 0.9994, 0.8326, 0.5526], ["Si", 0.9992, 0.3331, 0.5525], ["C", 0.1667, 0.5, 0.5385], ["C", 0.3333, 0.8333, 0.5385], ["C", 0.1667, 1.0, 0.5385], ["C", 0.3333, 0.3333, 0.5385], ["C", 0.5, 0.6667, 0.5385], ["C", 0.5, 0.1667, 0.5385], ["C", 0.6667, 0.5, 0.5385], ["C", 0.8333, 0.8333, 0.5385], ["C", 0.6667, 1.0, 0.5385], ["C", 0.8333, 0.3333, 0.5385], ["C", 0.0, 0.6667, 0.5385], ["C", 0.0, 0.1667, 0.5385], ["Si", 0.1667, 0.5, 0.4965], ["Si", 0.3333, 0.8333, 0.4965], ["Si", 0.1667, 1.0, 0.4965], ["Si", 0.3333, 0.3333, 0.4965], ["Si", 0.5, 0.6667, 0.4965], ["Si", 0.5, 0.1667, 0.4965], ["Si", 0.6667, 0.5, 0.4965], ["Si", 0.8333, 0.8333, 0.4965], ["Si", 0.6667, 1.0, 0.4965], ["Si", 0.8333, 0.3333, 0.4965], ["Si", 0.0, 0.6667, 0.4965], ["Si", 0.0, 0.1667, 0.4965], ["C", 0.1667, 0.6667, 0.4825], ["C", 0.3333, 0.0, 0.4825], ["C", 0.1667, 0.1667, 0.4825], ["C", 0.3333, 0.5, 0.4825], ["C", 0.5, 0.8333, 0.4825], ["C", 0.5, 0.3333, 0.4825], ["C", 0.6667, 0.6667, 0.4825], ["C", 0.8333, 0.0, 0.4825], ["C", 0.6667, 0.1667, 0.4825], ["C", 0.8333, 0.5, 0.4825], ["C", 0.0, 0.8333, 0.4825], ["C", 0.0, 0.3333, 0.4825], ["Si", 0.1667, 0.6667, 0.4406], ["Si", 0.3333, 0.0, 0.4406], ["Si", 0.1667, 0.1667, 0.4406], ["Si", 0.3333, 0.5, 0.4406], ["Si", 0.5, 0.8333, 0.4406], ["Si", 0.5, 0.3333, 0.4406], ["Si", 0.6667, 0.6667, 0.4406], ["Si", 0.8333, 0.0, 0.4406], ["Si", 0.6667, 0.1667, 0.4406], ["Si", 0.8333, 0.5, 0.4406], ["Si", 0.0, 0.8333, 0.4406], ["Si", 0.0, 0.3333, 0.4406], ["C", 1.0, 0.5, 0.4268], ["C", 0.1667, 0.8333, 0.4268], ["C", 0.0, 0.0, 0.4268], ["C", 0.1667, 0.3333, 0.4268], ["C", 0.3333, 0.6667, 0.4268], ["C", 0.3333, 0.1667, 0.4268], ["C", 0.5, 0.5, 0.4268], ["C", 0.6667, 0.8333, 0.4268], ["C", 0.5, 1.0, 0.4268], ["C", 0.6667, 0.3333, 0.4268], ["C", 0.8333, 0.6667, 0.4268], ["C", 0.8333, 0.1667, 0.4268], ["Si", 1.0, 0.5, 0.3847], ["Si", 0.1667, 0.8333, 0.3847], ["Si", 0.0, 0.0, 0.3847], ["Si", 0.1667, 0.3333, 0.3847], ["Si", 0.3333, 0.6667, 0.3847], ["Si", 0.3333, 0.1667, 0.3847], ["Si", 0.5, 0.5, 0.3847], ["Si", 0.6667, 0.8333, 0.3847], ["Si", 0.5, 1.0, 0.3847], ["Si", 0.6667, 0.3333, 0.3847], ["Si", 0.8333, 0.6667, 0.3847], ["Si", 0.8333, 0.1667, 0.3847], ["C", 0.1667, 0.6667, 0.3707], ["C", 0.3333, 0.0, 0.3707], ["C", 0.1667, 0.1667, 0.3707], ["C", 0.3333, 0.5, 0.3707], ["C", 0.5, 0.8333, 0.3707], ["C", 0.5, 0.3333, 0.3707], ["C", 0.6667, 0.6667, 0.3707], ["C", 0.8333, 0.0, 0.3707], ["C", 0.6667, 0.1667, 0.3707], ["C", 0.8333, 0.5, 0.3707], ["C", 0.0, 0.8333, 0.3707], ["C", 0.0, 0.3333, 0.3707], ["H", 0.1667, 0.6667, 0.347], ["H", 0.3333, 0.0, 0.347], ["H", 0.1667, 0.1667, 0.347], ["H", 0.3333, 0.5, 0.347], ["H", 0.5, 0.8333, 0.347], ["H", 0.5, 0.3333, 0.347], ["H", 0.6667, 0.6667, 0.347], ["H", 0.8333, 0.0, 0.347], ["H", 0.6667, 0.1667, 0.347], ["H", 0.8333, 0.5, 0.347], ["H", 0.0, 0.8333, 0.347], ["H", 0.0, 0.3333, 0.347], ["Si", 0.0019, 0.4999, 0.9999], ["Si", 0.169, 0.8274, 0.0021], ["Si", 0.0234, 0.0109, 0.0012], ["Si", 0.1694, 0.3362, 0.9998], ["Si", 0.3369, 0.6671, 0.0006], ["Si", 0.3072, 0.1469, 0.0013], ["Si", 0.4977, 0.4963, 0.9986], ["Si", 0.6652, 0.8315, 0.0003], ["Si", 0.5026, 0.0009, 0.9994], ["Si", 0.6683, 0.3293, 0.9978], ["Si", 0.8312, 0.6655, 0.9997], ["Si", 0.8365, 0.1661, 0.9975], ["C", 0.1675, 0.6623, 0.0149], ["C", 0.3335, 0.9963, 0.0141], ["C", 0.1679, 0.1759, 0.0181], ["C", 0.3363, 0.501, 0.0138], ["C", 0.5013, 0.8355, 0.0144], ["C", 0.4935, 0.3236, 0.0101], ["C", 0.6644, 0.6631, 0.0139], ["C", 0.8406, 0.9998, 0.0113], ["C", 0.6695, 0.1659, 0.0132], ["C", 0.8327, 0.4983, 0.013], ["C", 0.0021, 0.8316, 0.014], ["C", 0.0002, 0.3335, 0.0132], ["Si", 0.1665, 0.6653, 0.0563], ["Si", 0.3339, 0.9997, 0.0561], ["Si", 0.1666, 0.1687, 0.058], ["Si", 0.3339, 0.5002, 0.0556], ["Si", 0.5, 0.8338, 0.0559], ["Si", 0.4979, 0.3307, 0.0548], ["Si", 0.6657, 0.6657, 0.0557], ["Si", 0.8353, 0.0003, 0.0549], ["Si", 0.6677, 0.1668, 0.0552], ["Si", 0.8331, 0.4991, 0.0554], ["Si", 0.9995, 0.8328, 0.056], ["Si", 0.9998, 0.3333, 0.0554], ["C", 0.1667, 0.5, 0.0697], ["C", 0.3333, 0.8333, 0.0697], ["C", 0.1667, 1.0, 0.0697], ["C", 0.3333, 0.3333, 0.0697], ["C", 0.5, 0.6667, 0.0697], ["C", 0.5, 0.1667, 0.0697], ["C", 0.6667, 0.5, 0.0697], ["C", 0.8333, 0.8333, 0.0697], ["C", 0.6667, 1.0, 0.0697], ["C", 0.8333, 0.3333, 0.0697], ["C", 0.0, 0.6667, 0.0697], ["C", 0.0, 0.1667, 0.0697], ["Si", 0.1667, 0.5, 0.1118], ["Si", 0.3333, 0.8333, 0.1118], ["Si", 0.1667, 1.0, 0.1118], ["Si", 0.3333, 0.3333, 0.1118], ["Si", 0.5, 0.6667, 0.1118], ["Si", 0.5, 0.1667, 0.1118], ["Si", 0.6667, 0.5, 0.1118], ["Si", 0.8333, 0.8333, 0.1118], ["Si", 0.6667, 1.0, 0.1118], ["Si", 0.8333, 0.3333, 0.1118], ["Si", 0.0, 0.6667, 0.1118], ["Si", 0.0, 0.1667, 0.1118], ["C", 0.1667, 0.6667, 0.1258], ["C", 0.3333, 0.0, 0.1258], ["C", 0.1667, 0.1667, 0.1258], ["C", 0.3333, 0.5, 0.1258], ["C", 0.5, 0.8333, 0.1258], ["C", 0.5, 0.3333, 0.1258], ["C", 0.6667, 0.6667, 0.1258], ["C", 0.8333, 0.0, 0.1258], ["C", 0.6667, 0.1667, 0.1258], ["C", 0.8333, 0.5, 0.1258], ["C", 0.0, 0.8333, 0.1258], ["C", 0.0, 0.3333, 0.1258], ["Si", 0.1667, 0.6667, 0.1677], ["Si", 0.3333, 0.0, 0.1677], ["Si", 0.1667, 0.1667, 0.1677], ["Si", 0.3333, 0.5, 0.1677], ["Si", 0.5, 0.8333, 0.1677], ["Si", 0.5, 0.3333, 0.1677], ["Si", 0.6667, 0.6667, 0.1677], ["Si", 0.8333, 0.0, 0.1677], ["Si", 0.6667, 0.1667, 0.1677], ["Si", 0.8333, 0.5, 0.1677], ["Si", 0.0, 0.8333, 0.1677], ["Si", 0.0, 0.3333, 0.1677], ["C", 1.0, 0.5, 0.1815], ["C", 0.1667, 0.8333, 0.1815], ["C", 0.0, 0.0, 0.1815], ["C", 0.1667, 0.3333, 0.1815], ["C", 0.3333, 0.6667, 0.1815], ["C", 0.3333, 0.1667, 0.1815], ["C", 0.5, 0.5, 0.1815], ["C", 0.6667, 0.8333, 0.1815], ["C", 0.5, 1.0, 0.1815], ["C", 0.6667, 0.3333, 0.1815], ["C", 0.8333, 0.6667, 0.1815], ["C", 0.8333, 0.1667, 0.1815], ["Si", 1.0, 0.5, 0.2236], ["Si", 0.1667, 0.8333, 0.2236], ["Si", 0.0, 0.0, 0.2236], ["Si", 0.1667, 0.3333, 0.2236], ["Si", 0.3333, 0.6667, 0.2236], ["Si", 0.3333, 0.1667, 0.2236], ["Si", 0.5, 0.5, 0.2236], ["Si", 0.6667, 0.8333, 0.2236], ["Si", 0.5, 1.0, 0.2236], ["Si", 0.6667, 0.3333, 0.2236], ["Si", 0.8333, 0.6667, 0.2236], ["Si", 0.8333, 0.1667, 0.2236], ["C", 0.1667, 0.6667, 0.2376], ["C", 0.3333, 0.0, 0.2376], ["C", 0.1667, 0.1667, 0.2376], ["C", 0.3333, 0.5, 0.2376], ["C", 0.5, 0.8333, 0.2376], ["C", 0.5, 0.3333, 0.2376], ["C", 0.6667, 0.6667, 0.2376], ["C", 0.8333, 0.0, 0.2376], ["C", 0.6667, 0.1667, 0.2376], ["C", 0.8333, 0.5, 0.2376], ["C", 0.0, 0.8333, 0.2376], ["C", 0.0, 0.3333, 0.2376], ["H", 0.1667, 0.6667, 0.2613], ["H", 0.3333, 0.0, 0.2613], ["H", 0.1667, 0.1667, 0.2613], ["H", 0.3333, 0.5, 0.2613], ["H", 0.5, 0.8333, 0.2613], ["H", 0.5, 0.3333, 0.2613], ["H", 0.6667, 0.6667, 0.2613], ["H", 0.8333, 0.0, 0.2613], ["H", 0.6667, 0.1667, 0.2613], ["H", 0.8333, 0.5, 0.2613], ["H", 0.0, 0.8333, 0.2613], ["H", 0.0, 0.3333, 0.2613], ["O", 0.781, 0.8733, 0.7547], ["Zr", 0.3026, 0.5673, 0.8085], ["Zr", 0.3646, 0.6874, 0.8746], ["O", 0.687, 0.3324, 0.961], ["Zr", 0.0284, 0.4299, 0.867], ["O", 0.6641, 0.8428, 0.6458], ["O", 0.3578, 0.4786, 0.7239], ["O", 0.011, 0.3362, 0.6931], ["N", 0.139, 0.5318, 0.7795], ["Zr", 0.2085, 0.6937, 0.9347], ["N", 0.4954, 0.8427, 0.8423], ["O", 0.316, 0.8227, 0.9], ["N", 0.8292, 0.6597, 0.6481], ["O", 0.6912, 0.531, 0.9056], ["Zr", 0.0534, 0.2354, 0.7948], ["Zr", 0.0171, 0.3309, 0.9366], ["O", 0.838, 0.863, 0.9256], ["Zr", 0.6383, 0.9971, 0.6772], ["O", 0.0697, 0.2392, 0.9021], ["O", 0.8387, 0.4908, 0.6966], ["N", 0.8222, 0.1535, 0.647], ["La", 0.2869, 0.005, 0.6767], ["O", 0.4584, 0.697, 0.7776], ["Zr", 0.52, 0.1172, 0.7325], ["O", 0.987, 0.8271, 0.7], ["O", 0.6785, 0.3368, 0.6435], ["O", 0.6415, 0.8174, 0.9648], ["O", 0.3892, 0.5249, 0.8506], ["O", 0.2625, 0.8553, 0.7941], ["La", 0.0113, 0.6367, 0.808], ["O", 0.9053, 0.2222, 0.7629], ["Zr", 0.2035, 0.0137, 0.7815], ["O", 0.9848, 0.9906, 0.6443], ["O", 0.2865, 0.3726, 0.7982], ["O", 0.1049, 0.0796, 0.8162], ["Zr", 0.0216, 0.8609, 0.9428], ["La", 0.6506, 0.3183, 0.8019], ["O", 0.1697, 0.8144, 0.9657], ["O", 0.7243, 0.6808, 0.8092], ["N", 0.8543, 0.3569, 0.9051], ["O", 0.8166, 0.4888, 0.7718], ["Zr", 0.2881, 0.2719, 0.7328], ["La", 0.5917, 0.4353, 0.6798], ["N", 0.1156, 0.0014, 0.9043], ["Zr", 0.0117, 0.1603, 0.6716], ["O", 0.4851, 0.505, 0.6456], ["La", 0.2799, 0.2384, 0.9318], ["Zr", 0.6394, 0.6749, 0.9371], ["O", 0.4999, 0.4961, 0.9618], ["O", 0.0039, 0.8406, 0.7793], ["O", 0.5263, 0.68, 0.9012], ["Zr", 0.7, 0.0043, 0.8502], ["Zr", 0.6734, 0.3059, 0.8743], ["O", 0.4665, 0.9196, 0.7089], ["Zr", 0.4222, 0.9826, 0.8251], ["La", 0.2637, 0.5242, 0.6785], ["N", 0.83, 0.6699, 0.9616], ["Zr", 0.9197, 0.0166, 0.8963], ["N", 0.1168, 0.1373, 0.7599], ["La", 0.9506, 0.4358, 0.738], ["La", 0.3093, 0.7594, 0.7485], ["O", 0.145, 0.6471, 0.708], ["Zr", 0.8346, 0.5141, 0.9319], ["Zr", 0.0087, 0.6723, 0.6745], ["O", 0.8652, 0.4391, 0.8441], ["O", 0.0028, 0.5061, 0.6448], ["O", 0.1592, 0.3273, 0.6437], ["N", 0.1583, 0.0565, 0.9698], ["N", 0.1727, 0.329, 0.9621], ["O", 0.0695, 0.3103, 0.8383], ["O", 0.34, 0.6818, 0.6436], ["N", 0.8277, 0.0423, 0.8093], ["N", 0.8243, 0.9002, 0.8596], ["Zr", 0.8956, 0.8842, 0.8166], ["O", 0.2895, 0.0109, 0.7394], ["O", 0.5076, 0.0121, 0.9629], ["Zr", 0.7372, 0.0273, 0.7699], ["O", 0.5015, 0.0015, 0.6457], ["O", 0.3064, 0.0126, 0.8548], ["N", 0.5705, 0.0728, 0.7727], ["O", 0.3528, 0.1844, 0.6451], ["Zr", 0.1399, 0.8534, 0.8789], ["Zr", 0.834, 0.3264, 0.6698], ["N", 0.0255, 0.7026, 0.9147], ["N", 0.1829, 0.6189, 0.846], ["O", 0.4983, 0.3029, 0.7312], ["O", 0.3913, 0.1598, 0.804], ["N", 0.8399, 0.1744, 0.9592], ["N", 0.6844, 0.1856, 0.7011], ["O", 0.54, 0.1959, 0.9072], ["O", 0.0117, 0.5072, 0.9619], ["O", 0.6664, 0.6603, 0.7039], ["O", 0.5646, 0.3804, 0.8483], ["La", 0.6457, 0.6277, 0.8602], ["O", 0.3318, 0.6702, 0.9645], ["Zr", 0.9795, 0.974, 0.7282], ["Zr", 0.796, 0.8017, 0.6728], ["Zr", 0.6603, 0.1347, 0.933], ["N", 0.1605, 0.1467, 0.7002], ["N", 0.6279, 0.1514, 0.8412], ["O", 0.0018, 0.7942, 0.8443], ["O", 0.7348, 0.0549, 0.8962], ["La", 0.6212, 0.6297, 0.7566], ["La", 0.304, 0.2576, 0.8432], ["N", 0.8397, 0.9944, 0.6984], ["O", 0.1756, 0.5276, 0.9054], ["N", 0.1551, 0.8225, 0.6465]]}, "definitions": "The barrier for holes is the channel's valence edge less the insulator's, and that for electrons is the insulator's conduction edge less the channel's. By our own rule, the glass's valence edge passes over one filled level for every 20 anions, which in oxides usually puts it 0.2 to 0.7 eV under the highest, and with nitrogen can put it further. Its conduction edge passes over up to as many empty levels that are spread over fewer than ten atoms.", "run_times": ["r²SCAN and HSE06 on the channel's crystal (8 atoms): 8 s on 16 vCPUs (Intel Xeon).", "melt, quench and vibrations of the glass with PET-MAD, 6 runs (97 atoms): 1,765 to 2,330 s each on 4 vCPUs (AMD EPYC).", "r²SCAN relaxation of the glass in the DFT code, 6 runs (97 atoms): 179 to 598 s each on 16 vCPUs (AMD EPYC).", "levels of the glass in the DFT code, once with HSE06 and twice with dielectric-dependent PBE0, 6 runs (97 atoms): 242 to 508 s each on 16 vCPUs (AMD EPYC, Intel Xeon).", "melt and quench of the insulator on the channel with PET-MAD, 10 runs (275 atoms): 954 to 1,276 s each on 16 vCPUs (AMD EPYC).", "r²SCAN relaxation of the stack in the DFT code, 10 runs (371 atoms): 289 to 751 s each on 16 vCPUs (Intel Xeon)."]}